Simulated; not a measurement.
{"step": "Rh(Me-amd)(CO)2* → Rh(CO)2* + Me-amd*", "abbreviations": {"Me-amd": "N,N'-dimethylacetamidinate, C4H9N2"}, "face": "Rh(111)", "about": "Part of a network of reactions for the thermal atomic layer deposition of Rh on itself. The slab was cut from the crystal at rev-vdW-DF2's lattice (a = 3.811 Å), and is 6.6 Å thick, with its lowest 50% of atoms held. In rev-vdW-DF2's tests of this slab with Cl, CO and an adatom, a finer k-mesh than the energies' moved an energy of adsorption by up to 0.01 eV (0.6%), a wider cell (where the site was the same) by 0.04 eV (2.1%), and more held layers by 0.06 eV (3.0%), where the percentages are of those energies' mean size. The clean slab has no moment in rev-vdW-DF2, but r²SCAN+rVV10 has a magnetic state that is 3 meV an atom lower, which isn't used.", "method": "Plane-wave PAW DFT in our DFT code. rev-vdW-DF2 made the structures and vibrations, from starts that learned potentials proposed, and r²SCAN+rVV10, optB88-vdW and RPBE are single points on those structures. optB88-vdW is close kin to rev-vdW-DF2, so their agreement shows little, and RPBE has no dispersion, so it binds large fragments too weakly. A star marks what is adsorbed. Each fragment is alone in its cell on a clean face, where a film that grows is crowded and rough. Energies are electronic, with no zero-point energy unless they say so. The slab is Rh100, with its lowest 50 atoms held, in a cell of 1.57 nm² by 25 Å, with a dipole correction. Its k-mesh is 2×2 shifted for structures and 3×3 for energies, which are extrapolated from a Gaussian smearing of 0.2 eV. Each energy had a search for lower electronic states. rev-vdW-DF2's also tested for a magnet, and the other methods have spin only where it found one. Wavenumbers are with the slab held still, so by the reduced mass the stretch of a bond to one of its atoms is too low, by up to about half where that atom is much the lighter. Reactants and products are each at their lowest found, and apart, from runs that aren't among those timed here. For a metal complex that any cycle doses, a whole silane, H2, O2, O3 and N2O, that is only among the forms in which it lands from the gas. Free molecules and solids were relaxed in rev-vdW-DF2 too, in cells and meshes of their own, and each method has one cutoff for them and the slab. Atoms count as bonded within 1.22 times the sum of their covalent radii plus 0.1 Å, and hollows of different stacking aren't told apart.", "search": "The learned potential PET-MAD began 32 scans, and refined the lowest, which it also tried at 24 other places. Another learned potential climbed from 32 copies of the lowest tops. DFT tried 3 of the lowest paths, and a lower one may exist. Moves between sites and conformers are taken to be faster than the step. One calculator jumped between all these structures, which is the likely cause of any warning on its trajectory's energy.", "known_errors": ["Against 15 barriers of small molecules on Ru, Rh, Ir and NiAl, derived from measurements (three are those of functionals that match molecular beams, one of them RPBE), the mean absolute error was 0.41 eV (46% of the mean size) in rev-vdW-DF2, 0.50 (55%) in r²SCAN+rVV10, 0.35 (39%) in optB88-vdW and 0.16 (18%) in RPBE. On average rev-vdW-DF2 put the 7 from the gas 0.56 eV (77%) too low, the 5 splittings on the surface 0.29 eV (31%) too low and the 3 recombinations 0.28 eV (22%) too high. In rev-vdW-DF2, 29 differences between them of over 0.2 eV (0.87 on average) were 58% off, and 86% had the right sign. So rev-vdW-DF2 missed our pass mark (0.2 eV and 25%, with differences under 50% off and 85% right in sign). RPBE met it. Trends between faces are barely tested. No measured case had a halogen, a precursor or a large ligand, or was on Mo or a silicide.", "In all 26 whole reactions that were checked against tabulated enthalpies (of metal halides, carbonyls and RuO₄), all four methods put the way from the gaseous precursor to the film too far uphill, by a mean 1.6 to 1.9 eV a molecule (47% to 57% of the mean size). Their spread doesn't show this error, and how it's shared among the steps is unknown.", "A random 162 steps were searched again on PET-MAD alone, about three times as hard and from another seed. In rev-vdW-DF2 its top was over 0.1 eV lower (about 14% of a typical barrier) in 24, and that much higher in 11. Only 10 of the lower ones were converged saddles that lead to the products, and those were at most 0.5 eV lower.", "As a test of the program alone, VASP made r²SCAN+rVV10 single points on the same structures for 1099 steps of smaller fragments without spin. Its barriers differed from our DFT code's by a mean 0.004 eV (0.6% of their mean size), and by at most 0.03."], "outcome": "The top is a saddle that was converged on DFT's forces, with a negative curvature along its mode. DFT relaxations from its two sides gave the structures before and after it. Those could stop at 0.05 eV/Å, so either may be a shelf and no true minimum.", "top_above_the_reactants_eV": {"r²SCAN+rVV10": 0.3, "optB88-vdW": 0.26, "RPBE": 0.38}, "top_above_the_free_molecule_eV": {"rev-vdW-DF2": -3.29, "r²SCAN+rVV10": -3.93, "optB88-vdW": -3.25, "RPBE": -0.59, "range": "3.34 eV, 121% of their mean size (0.68 eV without RPBE)", "signs": "agree"}, "reaction_energy_eV": {"r²SCAN+rVV10": -0.12, "optB88-vdW": -0.09, "RPBE": -0.31, "signs": "agree"}, "rates": {"about": "By transition-state theory, at kT/h over the highest in free energy of the top and the two sides, with no tunnelling, diffusion or count of equivalent paths. Where two fragments meet, a constant is per site, and is to be multiplied by both coverages. The adsorbate's atoms vibrate harmonically on a rigid slab, with imaginary modes and those under 50 cm⁻¹ raised to that, which understates the entropy of what is loosely bound.", "°C": [200, 300, 400], "forward": {"rev-vdW-DF2_zero_point_change_to_the_top_eV": -0.02, "rev-vdW-DF2_prefactor_over_the_top_at_300_°C_per_s": "2.0e+12", "log10_rate_constant_per_s": {"rev-vdW-DF2": [9.7, 10.1, 10.5], "r²SCAN+rVV10": [9.4, 9.9, 10.3], "optB88-vdW": [9.8, 10.2, 10.6], "RPBE": [8.5, 9.2, 9.6], "range": [1.3, 1.0, 1.0], "range_without_RPBE": [0.4, 0.3, 0.3]}}, "backward": {"rev-vdW-DF2_zero_point_change_to_the_top_eV": -0.02, "rev-vdW-DF2_prefactor_over_the_top_at_300_°C_per_s": "1.4e+12", "log10_rate_constant_per_s": {"rev-vdW-DF2": [8.5, 9.1, 9.6], "r²SCAN+rVV10": [8.0, 8.7, 9.2], "optB88-vdW": [8.7, 9.3, 9.8], "RPBE": [5.0, 6.2, 7.1], "range": [3.7, 3.1, 2.7], "range_without_RPBE": [0.7, 0.6, 0.6]}}, "from_the_gas": {"about": "Of an ideal gas that is trapped at every collision, and then either leaves or takes this step, on 15 sites a nm².", "collisions_per_site_and_s_at_10_Pa": [5200.0, 4700.0, 4300.0], "log10_chance_per_collision": {"rev-vdW-DF2": [0.0, 0.0, 0.0], "r²SCAN+rVV10": [0.0, 0.0, 0.0], "optB88-vdW": [0.0, 0.0, 0.0], "RPBE": [-1.8, -2.9, -3.6], "range": [1.8, 2.9, 3.6], "range_without_RPBE": [0.0, 0.0, 0.0]}}}, "in_rev-vdW-DF2": {"apart": {"Rh(Me-amd)(CO)2*": "Rh to 3 Rh; N to 1 Rh; C to 3 Rh; C to 1 Rh", "Rh(CO)2*": "Rh to 3 Rh; C to 1 Rh; C to 3 Rh", "Me-amd*": "N to 1 Rh (×2)"}, "along_the_path": {"before": {"eV_against_the_top_on_the_structures_mesh": -0.25, "parting_Rh1–N12_Å": 2.01, "bonded": "Rh to 4 Rh; N to 1 Rh (×2); C to 1 Rh (×2); C to 3 Rh"}, "top": {"eV_against_the_top_on_the_structures_mesh": 0.0, "parting_Rh1–N12_Å": 2.07, "bonded": "Rh to 3 Rh; N to 1 Rh (×2); C to 3 Rh; C to 1 Rh"}, "after": {"eV_against_the_top_on_the_structures_mesh": -0.38, "parting_Rh1–N12_Å": 3.3, "bonded": "Rh to 3 Rh; N to 1 Rh (×2); C to 3 Rh; C to 1 Rh"}}, "at_the_top": {"bonds_to_the_slab_Å": {"Rh1–Rh(s)": [2.51, 2.78, 2.83], "N6–Rh(s)": [2.09], "N12–Rh(s)": [2.16], "C17–Rh(s)": [2.02, 2.08, 2.08], "C19–Rh(s)": [1.98]}, "own_bonds_Å": {"C2–N6": 1.47, "N6–C7": 1.35, "C7–C8": 1.5, "Rh1–N12": 2.07, "C7–N12": 1.37, "N12–C13": 1.47, "Rh1–O18": 2.29, "C17–O18": 1.24, "Rh1–C19": 1.97, "C19–O20": 1.19}, "bader_charge_e": -0.45, "bader_charges_e": {"Rh1": 0.52, "C2": 0.31, "N6": -1.02, "C7": 0.88, "C8": 0.02, "N12": -1.0, "C13": 0.31, "C17": 0.59, "O18": -1.08, "C19": 0.81, "O20": -1.09}, "work_function_eV": {"clean": 5.42, "with_it": 4.63}, "d_band_centre_of_the_bonded_atoms_when_clean_eV": -1.77, "largest_move_of_a_slab_atom_Å": 0.24, "wavenumbers_cm-1": "54i 45 53 74 87 95 128 136 155 173 208 214 218 219 230 263 277 316 338 372 376 381 382 407 435 454 460 517 580 774 916 986 1007 1066 1074 1098 1112 1123 1300 1340 1353 1385 1389 1408 1411 1420 1428 1437 1440 1474 1762 2883 2896 2945 2962 2966 2999 3002 3012 3055", "structure_Å": "Rh1 0.00 0.00 2.21; C2 -3.09 1.75 3.00; H3 -4.19 1.75 2.87; H4 -2.71 2.72 2.65; H5 -2.85 1.65 4.07; N6 -2.46 0.70 2.20; C7 -2.47 -0.55 2.72; C8 -3.41 -0.97 3.81; H9 -2.93 -0.92 4.80; H10 -4.30 -0.33 3.83; H11 -3.73 -2.01 3.65; N12 -1.52 -1.41 2.23; C13 -1.35 -2.70 2.91; H14 -2.19 -3.37 2.69; H15 -1.26 -2.57 4.00; H16 -0.43 -3.17 2.54; C17 0.28 2.58 1.40; O18 0.33 2.23 2.58; C19 1.60 -1.16 2.22; O20 2.21 -1.58 3.14; Rh(s) -1.19 -1.36 0.10; Rh(s) 1.56 -1.29 0.24; Rh(s) 0.22 1.08 -0.04; Rh(s) -2.53 1.01 0.14; Rh(s) -1.14 3.40 0.12; Rh(s) 1.58 3.40 0.10"}}, "notes": ["Whatever has over nine atoms other than H is in a wider cell than the rest. Each energy is taken against its own cell's clean slab."], "notes_on_the_results": {"doubts": ["Rh(Me-amd)(CO)2* has a ligand that touches its Rh only by another atom than the usual C, which is 2.60 Å away.", "Rh(CO)2* has a ligand that touches its Rh only by another atom than the usual C, which is 2.59 Å away."]}, "run_times": ["a search for a fragment's poses with the learned potential PET-MAD (120 atoms): 2,304 s on 16 vCPUs (AMD EPYC).", "a search for a step's saddles with the learned potential PET-MAD (120 atoms): 3,266 s on 16 vCPUs (Intel Xeon).", "rev-vdW-DF2 search for a saddle and its ends in our DFT code, with the learned potential PET-MAD choosing the steps (120 atoms): 8,228 s on 16 vCPUs (Intel Xeon).", "rev-vdW-DF2 relaxation of a slab in our DFT code (100 atoms): 59 s on 16 vCPUs (AMD EPYC).", "rev-vdW-DF2 single point on a slab in our DFT code, with a search for lower electronic states, 3 runs (100 to 120 atoms): 37 to 1,817 s each on 16 vCPUs (AMD EPYC, Intel Xeon).", "r²SCAN+rVV10 single point on a slab in our DFT code, with a search for lower electronic states, 2 runs (100 to 120 atoms): 352 to 571 s each on 16 vCPUs (AMD EPYC).", "optB88-vdW single point on a slab in our DFT code, with a search for lower electronic states, 2 runs (100 to 120 atoms): 75 to 193 s each on 16 vCPUs (AMD EPYC).", "RPBE single point on a slab in our DFT code, with a search for lower electronic states, 2 runs (100 to 120 atoms): 57 to 98 s each on 16 vCPUs (AMD EPYC).", "searches for saddles and their ends with a learned potential, and not DFT (120 atoms): 18 s on one shared H100.", "rev-vdW-DF2 force constants of an adsorbate by finite differences in our DFT code, 4 runs (120 atoms): 1,231 to 3,222 s each on 16 vCPUs (AMD EPYC, Intel Xeon)."]}